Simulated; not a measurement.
{"formula": "In2HfI2Br4", "space_group": "C2/m", "property": "Bader charges", "method": {"name": "r²SCAN+rVV10, with Bader's analysis of the density", "program": "our DFT code", "known_error": "In our tests on over 100 crystals, our DFT code's and VASP's mean charges of an element differed by 0.01 e in the median, and by about 0.3 e at most, in perchlorates, where our DFT code's match a calculation with all the electrons."}, "notes": ["A Bader charge is not an oxidation state: in a salt it's usually smaller, and in an alloy it also counts how the atoms share the space.", "Our own script averages the atoms' charges, and gives any maximum of the density on a bond between two like atoms of a non-metal or metalloid to those atoms.", "The values leave out spin–orbit coupling.", "The remaining notes are on the crystal's structure and ground state.", "The gap of a halide in r²SCAN+rVV10 is typically 25 to 35% too narrow, by our tests.", "With spin–orbit coupling a gap in r²SCAN+rVV10 is usually too narrow, so it needn't be nearer the real one than the gap without."], "structure": {"cell": {"a": 13.531, "b": 7.341, "c": 7.408, "beta": 123.75}, "sites": [["In", "4i", 0.2458, 0, 0.7975], ["Hf", "2a", 0, 0, 0], ["I", "4i", 0.2492, 0, 0.3244], ["Br", "8j", 0.0332, 0.2481, 0.7891]], "relaxed_in": "r²SCAN+rVV10", "starting_structure": "a calculated one from the Alexandria database"}, "values": {"mean_charges_e": {"In": 0.75, "Hf": 2.24, "I": -0.57, "Br": -0.65}, "mean_basin_volumes_Å3": {"In": 31.6, "Hf": 12.9, "I": 44.0, "Br": 35.5}}, "ground_state": {"method": "r²SCAN+rVV10", "program": "our DFT code", "energy_above_hull_meV_per_atom": 13, "magnetic_order": "none"}, "run_times": {"this_property": ["Our DFT code, r²SCAN+rVV10 single point with Bader charges (9 atoms, 5×5×5 k-mesh): 51 s on 4 vCPUs (Intel Xeon)."]}}